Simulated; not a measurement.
{"formula": "AgTaO3", "space_group": "R-3c", "property": "electronic permittivity and Born charges", "method": {"name": "HSE06 perturbation theory, with the ions held, on the structure from r²SCAN", "program": "dft", "known_error": "In our tests of HSE06 on 19 crystals without moments, the electronic permittivity was typically 2% from the measured one, and at worst 35% too low."}, "notes": ["The indices and the reflectance, at normal incidence, hold well below the gap and above the vibrations, and the polarisability is by Clausius and Mossotti's relation. A single permittivity is a mean over directions, and the single index and the reflectance follow from the mean electronic permittivity. The principal indices are listed lowest first, and the birefringence is their spread.", "Tensors have x along a and y in the plane of a and b, and a Born tensor is that of the atom at its site's listed position, with a row for each direction of the field.", "The structure's stability wasn't tested in HSE06.", "The values leave out spin–orbit coupling.", "The remaining notes are on the crystal's structure and ground state.", "r²SCAN puts Cu's and Ag's filled d levels too high, so such a compound's gap is typically 0.8 to 1.5 eV too narrow, and can close."], "values": {"electronic_permittivity": 5.33, "refractive_index": 2.31, "principal_refractive_indices": [2.307, 2.31, 2.31], "birefringence": 0.003, "reflectance_below_the_gap": 0.156, "electronic_polarisability_Å3_per_formula_unit": 8.54, "electronic_permittivity_tensor": [[5.34, 0, 0], [0, 5.34, 0], [0, 0, 5.32]], "born_charges_e": [{"site": "Ag", "mean": 1.41, "tensor": [[1.44, 0, 0], [0, 1.44, 0], [0, 0, 1.37]]}, {"site": "Ta", "mean": 8.39, "tensor": [[8.34, -0.63, 0], [0.63, 8.34, 0], [0, 0, 8.48]]}, {"site": "O", "mean": -3.27, "tensor": [[-1.9, 0, 0], [0, -4.61, -2.07], [0, -2.11, -3.28]]}]}, "structure": {"cell": {"a": 5.522, "c": 13.763}, "sites": [["Ag", "6a", 0, 0, 0.25], ["Ta", "6b", 0, 0, 0], ["O", "18e", 0.442, 0, 0.25]], "relaxed_in": "r²SCAN", "starting_structure": "a calculated one from the Materials Project"}, "ground_state": {"method": "r²SCAN", "program": "dft", "energy_above_hull_meV_per_atom": 0, "magnetic_order": "none"}, "run_times": {"this_property": ["HSE06 single point (10 atoms, 50 k-points): 9 s on 16 vCPUs (AMD EPYC).", "HSE06 DFPT permittivity and Born charges with their ground state, 2 runs (10 atoms): 2.7 min (50 k-points) and 3.4 min (5×5×5 k-mesh) on 16 vCPUs (AMD EPYC).", "Together these used 1.7 vCPU-hours."]}}